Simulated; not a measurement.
{"material": "amorphous SiO₂/largely crystalline HfO₂ with an oxide layer of 75% Sr and 25% Pr", "family": "dipole layers between amorphous silica and largely crystalline hafnia", "design": {"dopant": "Sr", "codopant": "Pr", "share": 25}, "added_cations_1e14_per_cm2": {"Pr": 1.81, "Sr": 5.44}, "method": "Learned potentials made this structure. NEP89 quenched the two films, and PET-MAD relaxed them, and then, with every mass set to 25 u, melted the middle of the stack at 5000 K, held it at 3200 K for 4.5 ps, cooled it to 1400 K in 9 ps and then to 100 K, and relaxed it. r²SCAN in our DFT code at 500 eV (PAW, Γ point, dipole correction) then relaxed it for up to 12 steps, towards 0.12 eV/Å. Atoms tagged 0 stayed where the potentials put them, and those tagged 2 moved as one body. The undoped stacks' and crystalline oxides' values were calculated beforehand in our DFT code, with the same PAW files. A threshold shift is the vacuum step of a blank, which is the same stack with a layer of HfO₂, less this stack's. The learned potential is poor for open 4f shells, so it melted La in place of Pr, and only the DFT relaxation tells the two apart. There Pr is trivalent, with its 4f electrons held in the core, so their levels are left out of the gap.", "check_against_measurements": "This method missed its check: for six elements, differences between mean shifts were 0.32 V off, where 0.25 was allowed and predicting no change gives 0.44. That supports a large change's direction, and not its size. The other quantities are unchecked. No measured shift was compared for Pr. Measured with Sr alone, in other stacks: the most negative of five caps of unknown dose (Kirsch et al., Applied Physics Letters, 2008), whose shifts were 0.25 to 0.6 V in size (Sivasubramani et al., VLSI Symposium 2007).", "limits": "There is no silicon channel, gate metal or fixed charge, and the layer was put at the interface by hand. The potentials have no explicit long-range electrostatics. PET-MAD's energies favour large dipoles more than r²SCAN's do, so it probably exaggerates differences between layers. The slab's free faces can set its gap. The melt's height is fixed by an assumed volume for each oxide, which the added thickness mostly repeats.", "note": "This is one small glass. Its step scatters from glass to glass by 0.6 to 1.2 V, depending on the layer, so only the mean of many is a prediction. A state's shares are as our DFT code divides it among the atoms, and another division would give other shares.", "caution": "Some of these results are doubtful; see the notes after them.", "zero_of_the_shifts": "The blank only adds HfO₂ to HfO₂, which should shift nothing, yet its vacuum step lies 0.26 ± 0.05 V from that of the stack with no layer, for an unknown cause. So the zero of these shifts is unsure by about that much, and those from the blank were mostly more negative than the measured ones.", "threshold_shift_of_all_cells_V": {"mean": -0.888, "standard_error": 0.077, "cells": 127, "mean_from_the_stack_with_no_layer": -0.621}, "r2SCAN": {"vacuum_step_hafnia_less_silica_eV": 0.153, "slab_gap_eV": 3.929, "highest_filled_state_shares": {"O": 0.95, "Si": 0.0, "Hf": 0.04, "Pr": 0.0, "Sr": 0.0}, "lowest_empty_state_shares": {"O": 0.65, "Si": 0.26, "Hf": 0.01, "Pr": 0.02, "Sr": 0.05}, "threshold_shift_V": -1.702, "largest_force_left_eV_per_angstrom": 0.094, "dopants": {"Pr": {"effective_coordination_number": 5.57, "oxygen_bond_angstrom": 2.418, "share_of_its_oxygens_on_Si": 0.58, "share_of_its_oxygens_on_Hf": 0.42}, "Sr": {"effective_coordination_number": 5.21, "oxygen_bond_angstrom": 2.536, "share_of_its_oxygens_on_Si": 0.39, "share_of_its_oxygens_on_Hf": 0.64}}, "Si_O_Si_bridges": 43, "oxygens_on_one_Si": 10, "O_O_bonds": 0}, "structure_from_the_learned_potentials": {"cell_angstrom": [10.5, 10.5, 29.0], "elements": "O O Si O O O O O O O Si O O O Si Si O O Si Si O O Si Si O O Si O Si Si O Si Si Si Si Si O Si Si O Si O Si O O O O O Si O O O O O O Si O O O O O O O Si O O Si O O O O O Hf O O Hf O O O O O Hf Hf Hf O Hf O O O O Hf O O O Hf O O Hf Hf O O O O O O O Hf O O O Hf Hf Hf O O O O O O O O Hf O O O Hf Hf Hf O Hf O Hf O O Hf O O O O Hf Hf Hf O O O Pr Sr O O Sr O Sr O O Pr Sr Sr O Sr O O", "tags": "01011101001011010000100101111100011100000000010100001111011111011111100021121221221111222221221111221121121221112112212122112112122221121122122111111111111111111", "positions_angstrom": [[8.918, 8.432, 8.182], [2.751, 0.509, 11.878], [9.775, 1.052, 6.948], [7.507, 10.477, 10.415], [9.191, 8.712, 10.873], [5.14, 1.026, 10.89], [4.837, 8.443, 7.78], [1.351, 8.594, 11.898], [6.283, 1.078, 8.396], [0.777, 1.049, 6.361], [7.891, 9.409, 11.586], [5.702, 6.305, 5.352], [0.533, 0.157, 10.669], [5.22, 6.788, 9.822], [7.134, 6.383, 6.224], [1.284, 10.252, 12.019], [3.78, 4.45, 5.097], [2.109, 9.531, 5.236], [1.842, 8.138, 6.078], [5.511, 2.351, 7.75], [8.282, 10.016, 12.973], [2.535, 3.349, 7.05], [4.111, 5.93, 5.747], [8.623, 3.428, 10.233], [6.579, 3.515, 7.528], [10.284, 6.498, 12.324], [0.356, 1.435, 9.76], [3.38, 4.034, 11.983], [0.836, 7.189, 11.239], [9.119, 7.69, 9.615], [4.159, 5.885, 7.371], [8.142, 3.76, 7.25], [2.794, 3.078, 8.62], [9.997, 4.862, 12.434], [2.254, 4.684, 11.101], [5.989, 2.602, 15.113], [8.94, 2.442, 6.649], [2.239, 0.499, 5.934], [9.228, 8.556, 6.592], [8.087, 7.658, 5.822], [5.133, 6.892, 8.214], [8.111, 5.044, 6.224], [3.501, 2.99, 5.786], [4.367, 2.756, 8.819], [4.866, 2.257, 6.276], [9.85, 2.425, 10.563], [2.849, 6.98, 5.429], [6.154, 5.759, 11.978], [3.508, 9.333, 8.109], [3.264, 0.193, 7.215], [6.653, 6.576, 7.766], [2.259, 8.384, 7.646], [7.922, 6.654, 9.99], [2.226, 6.336, 11.276], [0.794, 4.238, 11.66], [4.035, 10.285, 11.12], [0.204, 7.961, 6.134], [2.436, 4.391, 9.508], [7.184, 2.596, 10.406], [6.768, 8.249, 11.608], [4.452, 9.164, 12.106], [0.652, 0.213, 13.375], [8.663, 4.085, 8.76], [6.517, 1.124, 10.013], [3.534, 9.787, 9.646], [0.142, 7.07, 9.772], [6.522, 6.833, 10.866], [1.784, 1.966, 9.233], [8.695, 4.443, 11.482], [9.102, 10.183, 6.339], [2.8, 1.732, 5.003], [9.939, 0.973, 8.568], [10.381, 7.977, 23.57], [5.154, 5.279, 20.403], [1.64, 0.386, 16.006], [6.881, 2.729, 23.572], [1.971, 2.534, 19.827], [1.634, 4.022, 23.944], [3.381, 1.254, 22.183], [3.789, 10.056, 17.882], [10.38, 9.228, 21.986], [3.381, 2.728, 23.57], [6.955, 1.119, 19.715], [10.204, 6.149, 19.346], [1.566, 8.032, 14.842], [2.874, 6.583, 19.189], [8.631, 1.583, 23.997], [3.381, 6.505, 22.184], [6.882, 6.504, 22.184], [8.63, 9.272, 23.944], [8.632, 5.392, 22.472], [8.563, 10.488, 20.382], [10.382, 6.506, 22.181], [1.63, 1.581, 23.995], [10.408, 9.468, 19.648], [5.483, 2.743, 19.604], [9.927, 6.39, 17.419], [10.484, 2.706, 19.843], [3.381, 7.978, 23.571], [5.131, 1.582, 23.996], [10.263, 4.159, 18.627], [4.197, 7.937, 19.754], [10.381, 1.255, 22.184], [7.101, 5.488, 18.191], [0.698, 9.306, 17.807], [5.132, 6.832, 23.996], [10.336, 0.52, 16.764], [6.88, 9.227, 21.988], [10.38, 3.979, 21.99], [9.618, 2.136, 15.908], [6.924, 4.336, 19.761], [8.434, 7.805, 17.006], [6.882, 7.977, 23.571], [9.112, 9.486, 16.151], [6.779, 0.355, 17.99], [5.127, 4.022, 23.945], [8.628, 4.024, 23.946], [1.131, 7.64, 19.684], [6.881, 1.255, 22.184], [10.256, 1.04, 18.728], [8.634, 6.831, 23.997], [5.131, 0.141, 22.471], [8.262, 6.688, 15.439], [1.647, 10.345, 20.382], [3.381, 3.978, 21.986], [3.617, 3.605, 19.906], [5.433, 9.93, 16.753], [1.63, 0.142, 22.469], [4.069, 9.182, 15.372], [5.131, 5.392, 22.472], [5.13, 9.272, 23.945], [8.63, 0.143, 22.471], [6.881, 3.977, 21.988], [2.923, 7.196, 17.338], [3.491, 9.764, 19.824], [1.629, 9.272, 23.942], [8.212, 2.721, 19.77], [8.555, 5.503, 20.413], [3.381, 9.226, 21.987], [10.381, 2.728, 23.572], [2.267, 8.88, 16.416], [1.63, 5.392, 22.472], [1.63, 6.832, 23.996], [4.628, 3.319, 14.506], [6.426, 8.202, 17.232], [5.566, 3.63, 12.277], [3.468, 7.607, 13.409], [9.0, 7.991, 19.177], [5.481, 1.117, 15.606], [9.809, 8.346, 14.05], [9.753, 4.309, 13.886], [6.66, 7.782, 19.926], [6.68, 3.596, 16.184], [3.57, 4.8, 18.364], [8.958, 4.445, 16.262], [5.266, 5.583, 16.713], [9.207, 1.74, 13.549], [6.927, 2.461, 13.776], [3.182, 1.137, 14.418], [1.693, 5.269, 20.314], [5.201, 0.104, 20.376]]}, "structure_after_r2SCAN": {"cell_angstrom": [10.5, 10.5, 29.0], "elements": "O O Si O O O O O O O Si O O O Si Si O O Si Si O O Si Si O O Si O Si Si O Si Si Si Si Si O Si Si O Si O Si O O O O O Si O O O O O O Si O O O O O O O Si O O Si O O O O O Hf O O Hf O O O O O Hf Hf Hf O Hf O O O O Hf O O O Hf O O Hf Hf O O O O O O O Hf O O O Hf Hf Hf O O O O O O O O Hf O O O Hf Hf Hf O Hf O Hf O O Hf O O O O Hf Hf Hf O O O Pr Sr O O Sr O Sr O O Pr Sr Sr O Sr O O", "tags": "01011101001011010000100101111100011100000000010100001111011111011111100021121221221111222221221111221121121221112112212122112112122221121122122111111111111111111", "positions_angstrom": [[8.918, 8.432, 8.182], [2.7, 0.631, 11.701], [9.775, 1.052, 6.948], [7.621, 10.65, 10.55], [9.179, 8.713, 10.853], [5.169, 1.093, 10.855], [4.837, 8.443, 7.78], [1.407, 8.6, 11.764], [6.283, 1.078, 8.396], [0.777, 1.049, 6.361], [7.934, 9.44, 11.621], [5.702, 6.305, 5.352], [0.425, 0.214, 10.752], [5.216, 6.771, 9.822], [7.134, 6.383, 6.224], [1.334, 10.244, 11.987], [3.78, 4.45, 5.097], [2.109, 9.531, 5.236], [1.842, 8.138, 6.078], [5.511, 2.351, 7.75], [8.39, 9.849, 13.06], [2.535, 3.349, 7.05], [4.111, 5.93, 5.747], [8.653, 3.482, 10.252], [6.579, 3.515, 7.528], [10.422, 6.456, 12.332], [0.352, 1.449, 9.768], [3.59, 4.096, 11.865], [0.914, 7.16, 11.199], [9.122, 7.68, 9.623], [4.159, 5.885, 7.371], [8.142, 3.76, 7.25], [2.794, 3.078, 8.62], [10.125, 4.813, 12.449], [2.369, 4.69, 11.08], [6.35, 2.431, 14.994], [8.94, 2.442, 6.649], [2.239, 0.499, 5.934], [9.228, 8.556, 6.592], [8.087, 7.658, 5.822], [5.133, 6.892, 8.214], [8.111, 5.044, 6.224], [3.501, 2.99, 5.786], [4.367, 2.756, 8.819], [4.866, 2.257, 6.276], [9.885, 2.496, 10.528], [2.849, 6.98, 5.429], [6.14, 5.942, 12.092], [3.508, 9.333, 8.109], [3.264, 0.193, 7.215], [6.653, 6.576, 7.766], [2.259, 8.384, 7.646], [7.906, 6.661, 10.008], [2.316, 6.34, 11.198], [0.939, 4.203, 11.689], [4.039, 10.396, 11.115], [0.204, 7.961, 6.134], [2.428, 4.393, 9.475], [7.179, 2.7, 10.385], [6.673, 8.412, 11.44], [4.429, 9.488, 12.337], [0.82, 0.047, 13.434], [8.663, 4.085, 8.76], [6.568, 1.187, 10.025], [3.625, 9.736, 9.667], [0.133, 7.035, 9.766], [6.513, 6.903, 10.868], [1.788, 1.94, 9.211], [8.782, 4.51, 11.484], [9.102, 10.183, 6.339], [2.8, 1.732, 5.003], [9.939, 0.973, 8.568], [11.09, 7.643, 23.661], [5.888, 5.011, 20.49], [2.222, 0.16, 16.026], [7.589, 2.395, 23.664], [2.651, 2.246, 19.883], [2.342, 3.688, 24.035], [4.089, 0.92, 22.274], [4.411, 9.809, 17.961], [11.088, 8.894, 22.078], [4.09, 2.394, 23.661], [7.624, 0.825, 19.798], [10.742, 5.898, 19.339], [2.077, 7.915, 14.809], [3.454, 6.308, 19.173], [9.34, 1.249, 24.088], [4.089, 6.171, 22.276], [7.591, 6.17, 22.275], [9.338, 8.938, 24.036], [9.34, 5.058, 22.563], [9.247, 10.185, 20.448], [11.09, 6.172, 22.272], [2.338, 1.247, 24.086], [11.056, 9.212, 19.703], [6.142, 2.448, 19.74], [10.454, 6.152, 17.421], [11.162, 2.467, 19.93], [4.09, 7.644, 23.663], [5.839, 1.248, 24.087], [10.936, 3.922, 18.708], [4.795, 7.625, 19.75], [11.089, 0.921, 22.275], [7.789, 5.027, 18.177], [1.234, 9.034, 17.81], [5.84, 6.498, 24.088], [10.938, 0.363, 16.822], [7.589, 8.893, 22.079], [11.089, 3.645, 22.081], [10.136, 1.973, 16.021], [7.583, 4.01, 19.847], [9.046, 7.682, 17.078], [7.591, 7.643, 23.662], [9.652, 9.378, 16.199], [7.386, 0.175, 18.026], [5.835, 3.688, 24.036], [9.336, 3.69, 24.038], [1.695, 7.303, 19.686], [7.59, 0.921, 22.276], [10.946, 0.798, 18.806], [9.342, 6.497, 24.088], [5.839, -0.193, 22.563], [8.753, 6.602, 15.507], [2.323, 10.0, 20.445], [4.089, 3.644, 22.078], [4.248, 3.379, 19.978], [6.026, 9.75, 16.811], [2.338, -0.192, 22.56], [4.657, 8.94, 15.432], [5.839, 5.058, 22.563], [5.839, 8.938, 24.036], [9.338, -0.191, 22.562], [7.589, 3.643, 22.08], [3.481, 6.945, 17.317], [4.181, 9.475, 19.911], [2.338, 8.938, 24.034], [8.896, 2.417, 19.866], [9.188, 5.222, 20.489], [4.09, 8.892, 22.078], [11.09, 2.394, 23.664], [2.82, 8.649, 16.435], [2.339, 5.058, 22.563], [2.338, 6.498, 24.088], [4.916, 3.033, 14.421], [7.02, 8.009, 17.353], [5.754, 3.674, 12.323], [3.953, 7.485, 13.362], [9.581, 7.732, 19.224], [6.003, 0.956, 15.635], [10.188, 8.295, 14.073], [9.899, 4.193, 13.876], [7.274, 7.478, 20.065], [7.101, 3.52, 15.922], [4.284, 4.58, 18.416], [9.39, 4.282, 16.317], [5.9, 5.542, 16.792], [9.433, 1.575, 13.734], [7.167, 2.276, 13.577], [3.76, 0.702, 14.323], [2.511, 4.929, 20.412], [5.925, -0.267, 20.457]]}, "notes_on_the_results": {"known_limit": "Where our DFT code holds a lanthanide's 4f shell in the core, it uses pslibrary's PAW files with an added f projector. That projector was set by agreement with VASP, so a repeat in VASP isn't wholly independent. "}, "run_times": ["melt and quench of 2 cells with the learned potential PET-MAD, 64 runs (161 atoms): 2,069 to 5,123 s each on 4 vCPUs (AMD EPYC, Intel Xeon).", "r²SCAN relaxation in our DFT code, 127 runs (161 atoms): 134 to 1,292 s each on 16 vCPUs (AMD EPYC, Intel Xeon).", "HSE06 single point in our DFT code, 4 runs (161 atoms): 418 to 782 s each on 16 vCPUs (AMD EPYC, Intel Xeon)."]}